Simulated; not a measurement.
{"subject": "A step of wet etching: the Si–H bond of Si(SiH₃)F₂–H, attacked in water by HO₂⁻, as an oxidant, with 3 further water molecules", "context": "The cluster is a free molecule that stands for one site of silicon, with no lattice to hold it. The etchant is met in the SC-1 clean. Clusters and etchants are crossed systematically, so this needn't be a workable etch, and one step's rate isn't a film's etch rate.", "cluster_smiles": "F[Si:1](F)([SiH3])[H:2]", "etchant_smiles": "[O-:3][OH:4]", "numbered_atoms": "1 is the centre, 2 leaves it, and 3 or an atom like it attacks, and parts from 4. Protons on N, O, S and halogens are free to move, so the names are of the starting forms.", "total_charge": -1, "method": {"search": "A learned potential (OrbMol-v2), with a correction for the solvent that we fitted to DFT, searched at random for the complexes, intermediates and saddles, with protons passing directly or by way of the other molecules. It kept only paths on which the named etchant breaks the named bond, though a water may bind the centre too, and which leave the cluster's other bonds whole. So an attack by another of the molecules, on another bond or on a capping group may be faster. Most of that search ran on a quicker network that we taught to copy the potential, which then refined the lowest. All structures are closed shells, so no path by way of radicals, or of the solid's own electrons and holes, was searched.", "structures_and_vibrations": "B3LYP-D4 in PySCF, in a C-PCM continuum of water with SMD's radii (but at least 2 Å for metals), then converged the lowest candidates, followed each saddle downhill to both its ends by relaxations in short steps, and gave the vibrations, by differences of its forces. Its basis is def2-SVP on H to F, and def2-TZVP on heavier atoms without the main groups' f functions, with diffuse functions on N, chalcogens and halogens. Every structure, vibration and energy here is from DFT or beyond. ", "energies": "Final energies are single points by PySCF, in the def2-TZVPD basis with density fitting, in SMD's continuum of water at 25 °C, with SMD18's radii for Br and I and at least 2 Å for each metal. Elements past Kr have def2's scalar-relativistic core potentials, and there is no other relativity, no spin–orbit coupling and no counterpoise correction. The second continuum is C-PCM, with 1.2 times the van der Waals radii (1.32 Å for H, and at least 2.4 Å for metals) and no surface tensions. The values in a vacuum are on the same structures. There most ions with two or more negative charges don't bind their last electrons, which only the basis holds in. CCSD(T) is a composite estimate of its basis limit in a vacuum, with ωB97M-V's solvation energy added: Hartree–Fock in quadruple zeta, MP2's correlation extrapolated from triple and quadruple zeta (both by PySCF), and Psi4's DLPNO-CCSD(T) less its local MP2 in triple zeta, with its normal cut-offs, but for a tight one on pairs and looser ones on triples. The bases are jun-cc-pV(n+d)Z for H, B to F and Al to Cl, cc-pwCVnZ for the d block, and aug-cc-pwCVnZ less its highest diffuse shell for the heavier p block, with core potentials from Cu on. The d block's outer cores and the heavier p block's d shells are correlated, and other cores are frozen. On 14 small reactions of ours, the local approximation was 0.014 eV (0.6% of their mean size) from canonical CCSD(T) on average, and at most 0.04 eV (3%), and bound every complex a little too weakly.", "charges_and_bond_orders": "Charges, Wiberg's bond orders (both in intrinsic atomic orbitals) and frontier levels are ωB97M-V's in SMD. Atoms are numbered by their lines in that point's own structure, and angles are in degrees.", "free_energies": "A free energy adds to each method's energy the zero-point and thermal terms of a rigid rotor and harmonic oscillator, with Grimme's free-rotor entropy for soft modes, at 1 mol/L. Each state is the lowest arrangement that was found for it, with no symmetry number or entropy of conformers, so values are for one bond. Changes of conformer and of hydrogen bonds, the moves of protons away from an intermediate's centre or within the reactants' and products' complexes, and a metal's uptake of water are all taken to be fast.", "barriers_and_rates": "The barrier is the largest rise in free energy along the path, from the separate reactants, their complex, or any intermediate that is reached before that rise's top. B3LYP-D4, with estimated thermal terms, judges which minima off the path are so reached. But where such a minimum seemed deep enough to raise the barrier, and its way in lay within about 30 kJ/mol of that top, ωB97M-V at 25 °C settles it for all methods. Every method's barrier is along the path that is lowest by ωB97M-V, which needn't be its own lowest. Rates are Eyring's, with no tunnelling or recrossing. The continuum is that of pure water at 25 °C at every temperature, which is a rough stand-in for a hot or concentrated bath, and its own entropy is counted in the energy. Bringing molecules together costs a gas's entropy here, so a barrier from the separate reactants probably grows too fast with temperature, by roughly 15 kJ/mol in 100 K, and these rates give no reliable activation energy."}, "known_errors": "These calculations missed their check against measurements, in every method. On 31 measured rates of molecules in water, ωB97M-V's barriers are 13 kJ/mol (17%) off on average, which is over a hundredfold in rate. It orders 49 of 53 clearly different pairs of molecules' rates rightly, but its differences are about as far off as the measured ones are large. Against 19 etch rates of Si, Ge and their compounds, each taken as one site's barrier, it's 27 kJ/mol (30%) off, and orders only 16 of 21 clear pairs rightly, so it doesn't predict selectivities. Its 22 activation energies are 30 kJ/mol (51%) too low on average. No molecule tested an oxidation, fluoride's attack on Si, or any bond of Si or Ge but Si–O, and nothing tested HfO₂, ZrO₂, a low-k film or any III–V compound but AlN. For Si–Si and Si–H bonds, ωB97M-V's barriers are 4 kJ/mol (5%) off on average against five etch rates of silicon, in baths with no oxidant. In our oxidations by peroxides, ωB97M-V is on average 14 kJ/mol (about 12% of the barrier) above CCSD(T) at 100 highest saddles whose O–O is over 1.7 Å, by up to 49, but on average level with it at 292 shorter ones. So a barrier with a long O–O is probably too high, and its choice between two mechanisms with unlike O–O lengths is unreliable. The products' complex is the lowest oxidised form that was found, which may lie further steps beyond the last saddle. In our own tests, three new searches in place of the one, with an earlier and less thorough way of following them up, moved 102 barriers by 4 kJ/mol (6%) on average, 13 of them by over 10, and by at most 26. Converging and vibrating the structures again in a triple-zeta basis on every atom moved 21 smaller cases' barriers by 1.2 kJ/mol (1.4%) on average, and by at most 4. The forces leave out the grid's response. Adding it, on a finer grid, moved 34 structures' free energies by 0.3 kJ/mol on average (0.4% of a typical barrier), and by at most 3.", "separate_reactants": {"about": "The zero of every level is the cluster alone at 1 mol/L, and the etchant together with its waters at 1 mol/L, each in the continuum. The etchant's waters are arranged as in a further search, for forms with fewer hydrogen bonds, whose softer vibrations lower the free energy. ", "cluster": {"centre": "Si2", "centre's_charge": 1.35, "centre's_neighbours": [{"atoms": "Si2–H5", "group": "H, which leaves", "length_ang": 1.476, "bond_order": 0.89, "charge": -0.18}, {"atoms": "Si2–F1", "group": "F", "length_ang": 1.621, "bond_order": 0.63, "charge": -0.59, "hydrogen_bonds_accepted": 0, "angle_from_the_leaving_atom": 107}, {"atoms": "Si2–F3", "group": "F", "length_ang": 1.621, "bond_order": 0.63, "charge": -0.59, "hydrogen_bonds_accepted": 0, "angle_from_the_leaving_atom": 107}, {"atoms": "Si2–Si4", "group": "SiH₃", "length_ang": 2.346, "bond_order": 0.95, "charge": 0.35, "angle_from_the_leaving_atom": 119}], "highest_filled_eV": -10.514, "lowest_empty_eV": 1.002}, "etchant_with_its_waters": {"molecules": "HO₂⁻ + 3 H₂O", "highest_filled_eV": -8.871, "imaginary_modes_counted_as_real_per_cm": ["54i"]}}, "mechanism": "oxidation in several steps", "lowest_path_found": [{"point": "the reactants' complex", "molecules": "Si₂H₄F₂ + HO₂⁻ + 3 H₂O", "free_energy_at_25_C_kJ_per_mol": {"ωB97M-V": 29.2, "PBE0-D3(BJ)": 36.6, "r²SCAN-D4": 30.9, "LC-ωPBE-D3(BJ)": 35.7, "CCSD(T)": 39.2, "ωB97M-V in C-PCM": 28.5}, "energy_without_thermal_terms_by_ωB97M-V_kJ_per_mol": -36.8, "centre": "Si2", "centre's_charge": 1.3, "centre's_neighbours": [{"atoms": "Si2–H5", "group": "H, which leaves", "length_ang": 1.466, "bond_order": 0.88, "charge": -0.19}, {"atoms": "Si2–F1", "group": "F", "length_ang": 1.644, "bond_order": 0.58, "charge": -0.61, "hydrogen_bonds_accepted": 0, "angle_from_the_leaving_atom": 104}, {"atoms": "Si2–F3", "group": "F", "length_ang": 1.639, "bond_order": 0.59, "charge": -0.6, "hydrogen_bonds_accepted": 0, "angle_from_the_leaving_atom": 107}, {"atoms": "Si2–Si4", "group": "SiH₃", "length_ang": 2.333, "bond_order": 0.95, "charge": 0.35, "angle_from_the_leaving_atom": 126}]}, {"point": "held point 1", "what": "No lower saddle was found for this part, in which Si2–O6 forms. In its place this is the structure relaxed with Si2–O6 held apart, from which DFT falls to the bonded side when it's let go.", "force_left_on_that_bond_eV_per_ang": 0.12, "free_energy_at_25_C_kJ_per_mol": {"ωB97M-V": 29.9, "PBE0-D3(BJ)": 33.0, "r²SCAN-D4": 28.7, "LC-ωPBE-D3(BJ)": 32.7, "CCSD(T)": 33.1, "ωB97M-V in C-PCM": 31.7}, "energy_without_thermal_terms_by_ωB97M-V_kJ_per_mol": -26.3, "centre": "Si2", "centre's_charge": 1.33, "centre's_neighbours": [{"atoms": "Si2–H5", "group": "H, which leaves", "length_ang": 1.473, "bond_order": 0.89, "charge": -0.18}, {"atoms": "Si2–F1", "group": "F", "length_ang": 1.626, "bond_order": 0.62, "charge": -0.59, "hydrogen_bonds_accepted": 0, "angle_from_the_leaving_atom": 106}, {"atoms": "Si2–F3", "group": "F", "length_ang": 1.625, "bond_order": 0.62, "charge": -0.58, "hydrogen_bonds_accepted": 0, "angle_from_the_leaving_atom": 107}, {"atoms": "Si2–Si4", "group": "SiH₃", "length_ang": 2.346, "bond_order": 0.95, "charge": 0.35, "angle_from_the_leaving_atom": 122}, {"atoms": "Si2–O6", "group": "O(O)", "length_ang": 3.366, "bond_order": 0, "charge": -0.55, "hydrogen_bonds_accepted": 3, "angle_from_the_leaving_atom": 66}]}, {"point": "intermediate 1", "what": "an adduct", "molecules": "Si₂H₅O₂F₂⁻ + 3 H₂O", "free_energy_at_25_C_kJ_per_mol": {"ωB97M-V": -37.9, "PBE0-D3(BJ)": -33.7, "r²SCAN-D4": -41.0, "LC-ωPBE-D3(BJ)": -29.4, "CCSD(T)": -31.7, "ωB97M-V in C-PCM": -45.6}, "energy_without_thermal_terms_by_ωB97M-V_kJ_per_mol": -115.1, "centre": "Si2", "centre's_charge": 1.32, "centre's_neighbours": [{"atoms": "Si2–H5", "group": "H, which leaves", "length_ang": 1.483, "bond_order": 0.85, "charge": -0.23}, {"atoms": "Si2–F1", "group": "F", "length_ang": 1.739, "bond_order": 0.46, "charge": -0.67, "hydrogen_bonds_accepted": 0, "angle_from_the_leaving_atom": 91}, {"atoms": "Si2–F3", "group": "F", "length_ang": 1.672, "bond_order": 0.55, "charge": -0.6, "hydrogen_bonds_accepted": 1, "angle_from_the_leaving_atom": 111}, {"atoms": "Si2–Si4", "group": "SiH₃", "length_ang": 2.366, "bond_order": 0.88, "charge": 0.28, "angle_from_the_leaving_atom": 130}, {"atoms": "Si2–O7", "group": "O(O)", "length_ang": 1.8, "bond_order": 0.53, "charge": -0.55, "hydrogen_bonds_accepted": 1, "angle_from_the_leaving_atom": 92}]}, {"point": "saddle 1", "what": "Between the two ends of its descents, H5–O6 forms, Si2–H5 breaks, O6–O7 breaks and H19 moves from O10 to O7.", "unstable_mode_per_cm": "672i", "that_mode_mostly_changes": ["H5–O6", "O6–O7"], "free_energy_at_25_C_kJ_per_mol": {"ωB97M-V": 36.1, "PBE0-D3(BJ)": 17.3, "r²SCAN-D4": -20.9, "LC-ωPBE-D3(BJ)": 59.7, "CCSD(T)": 20.7, "ωB97M-V in C-PCM": 31.8}, "energy_without_thermal_terms_by_ωB97M-V_kJ_per_mol": -31.8, "centre": "Si2", "centre's_charge": 1.45, "centre's_neighbours": [{"atoms": "Si2–H5", "group": "H, which leaves", "length_ang": 1.612, "bond_order": 0.49, "charge": -0.15}, {"atoms": "Si2–F1", "group": "F", "length_ang": 1.648, "bond_order": 0.57, "charge": -0.61, "hydrogen_bonds_accepted": 0, "angle_from_the_leaving_atom": 93}, {"atoms": "Si2–F3", "group": "F", "length_ang": 1.662, "bond_order": 0.54, "charge": -0.62, "hydrogen_bonds_accepted": 0, "angle_from_the_leaving_atom": 161}, {"atoms": "Si2–Si4", "group": "SiH₃", "length_ang": 2.349, "bond_order": 0.89, "charge": 0.28, "angle_from_the_leaving_atom": 94}, {"atoms": "Si2–O6", "group": "O(O)", "length_ang": 1.677, "bond_order": 0.69, "charge": -0.58, "hydrogen_bonds_accepted": 1, "angle_from_the_leaving_atom": 62}], "other_changing_bonds": [{"atoms": "H5–O6", "length_ang": 1.685, "bond_order": 0.24}, {"atoms": "O6–O7", "length_ang": 1.745, "bond_order": 0.65}]}, {"point": "the products' complex", "molecules": "Si₂H₅O₂F₂⁻ + 3 H₂O", "free_energy_at_25_C_kJ_per_mol": {"ωB97M-V": -489.3, "PBE0-D3(BJ)": -476.5, "r²SCAN-D4": -483.4, "LC-ωPBE-D3(BJ)": -484.3, "CCSD(T)": -494.2, "ωB97M-V in C-PCM": -492.7}, "energy_without_thermal_terms_by_ωB97M-V_kJ_per_mol": -575.9, "centre": "Si2", "centre's_charge": 1.59, "centre's_neighbours": [{"atoms": "Si2–H5", "group": "H(O), which leaves", "length_ang": 2.248, "bond_order": 0, "charge": 0.41}, {"atoms": "Si2–F1", "group": "F", "length_ang": 1.745, "bond_order": 0.46, "charge": -0.67, "hydrogen_bonds_accepted": 0}, {"atoms": "Si2–F3", "group": "F", "length_ang": 1.752, "bond_order": 0.44, "charge": -0.63, "hydrogen_bonds_accepted": 1}, {"atoms": "Si2–Si4", "group": "SiH₃", "length_ang": 2.35, "bond_order": 0.88, "charge": 0.27}, {"atoms": "Si2–O6", "group": "OH", "length_ang": 1.689, "bond_order": 0.68, "charge": -0.89, "hydrogen_bonds_accepted": 1}, {"atoms": "Si2–O10", "group": "OH", "length_ang": 1.689, "bond_order": 0.68, "charge": -0.88, "hydrogen_bonds_accepted": 1}]}], "barrier": {"at_25_C_kJ_per_mol": {"ωB97M-V": 74.0, "PBE0-D3(BJ)": 66.7, "r²SCAN-D4": 65.1, "LC-ωPBE-D3(BJ)": 93.1, "CCSD(T)": 62.2, "ωB97M-V in C-PCM": 78.2}, "range_over_the_methods_kJ_per_mol": 30.9, "that_range_as_percent_of_ωB97M-V's_barrier": 42, "by_ωB97M-V_it_runs": "from intermediate 1 to saddle 1", "its_parts_by_ωB97M-V_kJ_per_mol": {"energy_in_a_vacuum": 83.2, "the_continuum": 0.1, "zero_point_energy": -9.1, "thermal_enthalpy": 0.2, "minus_T_times_entropy": -0.5}, "the_same_rise_by_the_structures'_B3LYP-D4_kJ_per_mol": 50.8}, "rates": [{"celsius": 25, "barrier_by_ωB97M-V_kJ_per_mol": 74.0, "log10_of_the_rate_per_second_with_1_mol_per_L_of_etchant": {"ωB97M-V": -0.2, "PBE0-D3(BJ)": 1.1, "r²SCAN-D4": 1.4, "LC-ωPBE-D3(BJ)": -3.5, "CCSD(T)": 1.9, "ωB97M-V in C-PCM": -0.9}, "log10_of_the_dilute_rate_constant_from_the_separate_reactants_by_ωB97M-V_L_per_mol_s": 6.5}, {"celsius": 80, "barrier_by_ωB97M-V_kJ_per_mol": 74.0, "log10_of_the_rate_per_second_with_1_mol_per_L_of_etchant": {"ωB97M-V": 1.9, "PBE0-D3(BJ)": 3.3, "r²SCAN-D4": 3.5, "LC-ωPBE-D3(BJ)": -0.9, "CCSD(T)": 3.9, "ωB97M-V in C-PCM": 1.3}}], "another_path": {"mechanism": "oxidation in several steps", "points": ["the reactants' complex", {"point": "held point 2", "what": "No lower saddle was found for this part, in which Si2–O7 forms. In its place this is the structure relaxed with Si2–O6 held apart, from which DFT falls to this part's other end when it's let go. But that descent doesn't close the held bond, and stops with those atoms still 2.96 Å apart.", "force_left_on_that_bond_eV_per_ang": 0.1, "free_energy_at_25_C_kJ_per_mol": {"ωB97M-V": 25.7, "PBE0-D3(BJ)": 29.0, "r²SCAN-D4": 26.3, "LC-ωPBE-D3(BJ)": 29.1, "CCSD(T)": 30.2, "ωB97M-V in C-PCM": 26.1}, "energy_without_thermal_terms_by_ωB97M-V_kJ_per_mol": -30.4, "note": "By ωB97M-V, with the thermal terms, it lies under a neighbouring minimum, and so is no barrier from that side.", "centre": "Si2", "centre's_charge": 1.32, "centre's_neighbours": [{"atoms": "Si2–H5", "group": "H, which leaves", "length_ang": 1.47, "bond_order": 0.88, "charge": -0.18}, {"atoms": "Si2–F1", "group": "F", "length_ang": 1.637, "bond_order": 0.6, "charge": -0.6, "hydrogen_bonds_accepted": 0, "angle_from_the_leaving_atom": 104}, {"atoms": "Si2–F3", "group": "F", "length_ang": 1.625, "bond_order": 0.62, "charge": -0.59, "hydrogen_bonds_accepted": 0, "angle_from_the_leaving_atom": 109}, {"atoms": "Si2–Si4", "group": "SiH₃", "length_ang": 2.341, "bond_order": 0.95, "charge": 0.35, "angle_from_the_leaving_atom": 122}, {"atoms": "Si2–O6", "group": "O(O)", "length_ang": 3.767, "bond_order": 0, "charge": -0.55, "hydrogen_bonds_accepted": 3, "angle_from_the_leaving_atom": 66}], "other_imaginary_modes_counted_as_real_per_cm": ["39i"]}, {"point": "intermediate 2", "what": "an adduct", "molecules": "Si₂H₅O₂F₂⁻ + 3 H₂O", "free_energy_at_25_C_kJ_per_mol": {"ωB97M-V": 12.8, "PBE0-D3(BJ)": 17.5, "r²SCAN-D4": 10.9, "LC-ωPBE-D3(BJ)": 18.0, "CCSD(T)": 20.4, "ωB97M-V in C-PCM": 7.6}, "energy_without_thermal_terms_by_ωB97M-V_kJ_per_mol": -56.4, "centre": "Si2", "centre's_charge": 1.31, "centre's_neighbours": [{"atoms": "Si2–H5", "group": "H, which leaves", "length_ang": 1.476, "bond_order": 0.87, "charge": -0.21}, {"atoms": "Si2–F1", "group": "F", "length_ang": 1.65, "bond_order": 0.58, "charge": -0.61, "hydrogen_bonds_accepted": 0, "angle_from_the_leaving_atom": 114}, {"atoms": "Si2–F3", "group": "F", "length_ang": 1.699, "bond_order": 0.51, "charge": -0.65, "hydrogen_bonds_accepted": 0, "angle_from_the_leaving_atom": 95}, {"atoms": "Si2–Si4", "group": "SiH₃", "length_ang": 2.345, "bond_order": 0.93, "charge": 0.32, "angle_from_the_leaving_atom": 125}, {"atoms": "Si2–O7", "group": "OH(O)", "length_ang": 2.005, "bond_order": 0.33, "charge": -0.42, "hydrogen_bonds_accepted": 0, "angle_from_the_leaving_atom": 86}]}, {"point": "saddle 2", "what": "Between the two ends of its descents, H14 moves from O9 to O7, H15 moves from O10 to O8, H18 moves from O8 to O9 and H19 moves from O6 to O10.", "unstable_mode_per_cm": "892i", "that_mode_mostly_changes": ["O8–H18", "O9–H18"], "free_energy_at_25_C_kJ_per_mol": {"ωB97M-V": 37.9, "PBE0-D3(BJ)": 30.6, "r²SCAN-D4": 19.8, "LC-ωPBE-D3(BJ)": 36.6, "CCSD(T)": 52.5, "ωB97M-V in C-PCM": 29.7}, "energy_without_thermal_terms_by_ωB97M-V_kJ_per_mol": -21.4, "centre": "Si2", "centre's_charge": 1.3, "centre's_neighbours": [{"atoms": "Si2–H5", "group": "H, which leaves", "length_ang": 1.479, "bond_order": 0.85, "charge": -0.21}, {"atoms": "Si2–F1", "group": "F", "length_ang": 1.643, "bond_order": 0.59, "charge": -0.6, "hydrogen_bonds_accepted": 0, "angle_from_the_leaving_atom": 114}, {"atoms": "Si2–F3", "group": "F", "length_ang": 1.69, "bond_order": 0.51, "charge": -0.64, "hydrogen_bonds_accepted": 0, "angle_from_the_leaving_atom": 95}, {"atoms": "Si2–Si4", "group": "SiH₃", "length_ang": 2.352, "bond_order": 0.93, "charge": 0.32, "angle_from_the_leaving_atom": 128}, {"atoms": "Si2–O6", "group": "OH(O)", "length_ang": 2.015, "bond_order": 0.34, "charge": -0.41, "hydrogen_bonds_accepted": 0, "angle_from_the_leaving_atom": 80}], "other_changing_bonds": [{"atoms": "O6–H19", "length_ang": 1.06, "bond_order": 0.59}, {"atoms": "O7–H14", "length_ang": 1.052, "bond_order": 0.61}, {"atoms": "O8–H15", "length_ang": 1.513, "bond_order": 0.22}, {"atoms": "O8–H18", "length_ang": 1.231, "bond_order": 0.42}, {"atoms": "O9–H14", "length_ang": 1.471, "bond_order": 0.24}, {"atoms": "O9–H18", "length_ang": 1.197, "bond_order": 0.45}, {"atoms": "O10–H15", "length_ang": 1.037, "bond_order": 0.64}, {"atoms": "O10–H19", "length_ang": 1.444, "bond_order": 0.24}], "other_imaginary_modes_counted_as_real_per_cm": ["36i"]}, "intermediate 1", "saddle 1", "the products' complex"], "barrier_at_25_C_kJ_per_mol": {"ωB97M-V": 75.6, "PBE0-D3(BJ)": 64.3, "r²SCAN-D4": 56.2, "LC-ωPBE-D3(BJ)": 93.1, "CCSD(T)": 81.7, "ωB97M-V in C-PCM": 78.2}}, "other_minima": [{"point": "intermediate 3", "what": "an adduct", "molecules": "Si₂H₅OF₂⁻ + H₂O₂ + 2 H₂O", "free_energy_at_25_C_kJ_per_mol": {"ωB97M-V": -37.8, "PBE0-D3(BJ)": -33.7, "r²SCAN-D4": -36.4, "LC-ωPBE-D3(BJ)": -33.4, "CCSD(T)": -29.2, "ωB97M-V in C-PCM": -46.4}, "energy_without_thermal_terms_by_ωB97M-V_kJ_per_mol": -117.0, "centre": "Si2", "centre's_charge": 1.32, "centre's_neighbours": [{"atoms": "Si2–H5", "group": "H, which leaves", "length_ang": 1.486, "bond_order": 0.85, "charge": -0.24}, {"atoms": "Si2–F1", "group": "F", "length_ang": 1.731, "bond_order": 0.46, "charge": -0.67, "hydrogen_bonds_accepted": 0, "angle_from_the_leaving_atom": 91}, {"atoms": "Si2–F3", "group": "F", "length_ang": 1.832, "bond_order": 0.38, "charge": -0.65, "hydrogen_bonds_accepted": 1, "angle_from_the_leaving_atom": 88}, {"atoms": "Si2–Si4", "group": "SiH₃", "length_ang": 2.354, "bond_order": 0.91, "charge": 0.29, "angle_from_the_leaving_atom": 123}, {"atoms": "Si2–O8", "group": "OH", "length_ang": 1.689, "bond_order": 0.69, "charge": -0.89, "hydrogen_bonds_accepted": 1, "angle_from_the_leaving_atom": 117}]}], "ways_into_side_wells": [{"from": "intermediate 2", "to": "intermediate 3", "point": "saddle 3", "what": "Between the two ends of its descents, Si2–O10 forms, Si2–O6 breaks and H20 moves from O10 to O7.", "unstable_mode_per_cm": "43i", "that_mode_mostly_changes": ["Si2–O10"], "free_energy_at_25_C_kJ_per_mol": {"ωB97M-V": 33.7, "PBE0-D3(BJ)": 40.4, "r²SCAN-D4": 35.4, "LC-ωPBE-D3(BJ)": 39.3, "CCSD(T)": 40.9, "ωB97M-V in C-PCM": 35.0}, "energy_without_thermal_terms_by_ωB97M-V_kJ_per_mol": -33.0, "centre": "Si2", "centre's_charge": 1.32, "centre's_neighbours": [{"atoms": "Si2–H5", "group": "H, which leaves", "length_ang": 1.463, "bond_order": 0.88, "charge": -0.18}, {"atoms": "Si2–F1", "group": "F", "length_ang": 1.637, "bond_order": 0.6, "charge": -0.6, "hydrogen_bonds_accepted": 0, "angle_from_the_leaving_atom": 105}, {"atoms": "Si2–F3", "group": "F", "length_ang": 1.636, "bond_order": 0.6, "charge": -0.6, "hydrogen_bonds_accepted": 0, "angle_from_the_leaving_atom": 104}, {"atoms": "Si2–Si4", "group": "SiH₃", "length_ang": 2.34, "bond_order": 0.95, "charge": 0.35, "angle_from_the_leaving_atom": 130}, {"atoms": "Si2–O6", "group": "OH(O)", "length_ang": 2.784, "bond_order": 0.07, "charge": -0.45, "hydrogen_bonds_accepted": 0, "angle_from_the_leaving_atom": 66}, {"atoms": "Si2–O10", "group": "OH₂", "length_ang": 2.989, "bond_order": 0.05, "charge": -0.84, "hydrogen_bonds_accepted": 0, "angle_from_the_leaving_atom": 62}]}], "net_reaction": {"about": "That bond's reaction with the neutral reagent, between separate molecules in the continuum with no explicit water, each at 1 mol/L but for water, which is pure. The path's own products may differ from these, as by taking up water. Against eight measured equilibria, ωB97M-V's net reactions are 28 kJ/mol (109%) too favourable for the four in which HF replaces a borate's OH, and 6 (47%) off on average for the rest.", "smiles": "F[SiH](F)[SiH3] + OO >> O + O[Si](F)(F)[SiH3]", "free_energy_at_25_C_kJ_per_mol": {"ωB97M-V": -455.0, "PBE0-D3(BJ)": -448.0, "r²SCAN-D4": -452.1, "LC-ωPBE-D3(BJ)": -455.2, "CCSD(T)": -466.6, "ωB97M-V in C-PCM": -452.8}, "energy_without_thermal_terms_by_ωB97M-V_kJ_per_mol": -470.7}, "other_saddles_or_held_points": {"about": "These are the structures' own B3LYP-D4 energies, with no thermal terms, above the reactants' complex. None is on the paths above.", "list": [{"between": ["intermediate 3", "an adduct"], "is_a_saddle": true, "energy_kJ_per_mol": -7.7, "changing_bonds_ang": ["O–H 1.23", "O–H 1.20", "O–H 1.36", "O–H 1.10"]}, {"between": ["intermediate 3", "intermediate 1"], "is_a_saddle": true, "energy_kJ_per_mol": 8.4, "changing_bonds_ang": ["Si–O 1.92", "Si–O 1.83", "O–H 1.44", "O–H 1.45", "O–H 1.06", "O–H 1.18", "O–H 1.06", "O–H 1.24"]}, {"between": ["the reactants' complex", "an adduct"], "is_a_saddle": false, "energy_kJ_per_mol": 9.1, "changing_bonds_ang": ["Si–O 3.37"]}]}, "starts_in_the_search": 8147, "series": ["Si–H, with F or SiH₃ on the centre, in which what changes is the number of SiH₃ groups on the centre", "Si(SiH₃)–H, with H or F on the centre, in which what changes is the number of F groups on the centre", "Si(SiH₃)F₂–H with each etchant"], "structures_ang": {"the separate cluster": ["F 0.744 1.172 1.769", "Si -0.167 1.025 0.436", "F 0.447 2.118 -0.592", "Si 0.087 -1.126 -0.465", "H -1.520 1.492 0.795", "H -0.664 -1.192 -1.743", "H 1.530 -1.375 -0.700", "H -0.457 -2.113 0.500"], "the reactants' complex": ["F -1.974 1.521 -1.743", "Si -0.747 0.511 -1.325", "F -0.087 0.283 -2.808", "Si -1.725 -1.475 -0.589", "H 0.174 1.362 -0.565", "O 2.076 -0.617 0.364", "O 1.232 -1.077 -0.739", "O 3.114 1.620 -0.527", "O 0.572 0.130 2.333", "O -1.774 1.074 1.330", "H -3.200 -1.308 -0.493", "H -1.207 -1.899 0.731", "H -1.454 -2.552 -1.580", "H 1.832 -1.050 -1.504", "H 2.368 2.223 -0.656", "H 2.693 0.769 -0.175", "H 1.133 -0.191 1.540", "H 0.431 -0.658 2.878", "H -0.953 0.719 1.760", "H -2.505 0.614 1.768"], "held point 1": ["F 3.059 0.348 2.429", "Si 1.936 0.243 1.257", "F 2.702 -0.578 0.081", "Si 0.162 -1.034 2.106", "H 1.746 1.616 0.757", "O -0.441 0.493 -1.113", "O 0.017 1.503 -2.068", "O -2.892 -0.087 -1.911", "O -1.217 1.862 0.995", "O 0.642 -1.766 -1.900", "H -0.410 -0.335 3.282", "H -0.879 -1.285 1.086", "H 0.745 -2.328 2.549", "H 0.839 1.826 -1.663", "H -1.950 0.129 -1.632", "H -2.798 -0.773 -2.588", "H -2.082 1.500 1.237", "H -0.937 1.335 0.184", "H 1.521 -1.774 -1.493", "H 0.238 -0.894 -1.595"], "intermediate 1": ["F 1.072 3.363 -0.844", "Si 1.115 1.637 -0.643", "F 0.583 1.806 0.933", "Si -0.499 1.504 -2.369", "H 2.596 1.629 -0.716", "O 2.012 -0.769 0.336", "O 1.039 -0.161 -0.570", "O -1.647 -1.960 2.122", "O -0.960 -1.990 -0.508", "O 0.593 -0.450 2.641", "H -1.665 2.372 -2.033", "H -1.038 0.154 -2.688", "H 0.082 2.047 -3.631", "H -0.263 -1.287 -0.569", "H -0.230 -0.987 2.526", "H -1.463 -2.028 1.150", "H -1.651 -1.711 -1.128", "H -1.570 -2.865 2.459", "H 1.534 -0.742 1.210", "H 0.358 0.439 2.322"], "saddle 1": ["F 0.849 -3.446 -0.511", "Si 0.427 -1.875 -0.247", "F -1.153 -2.235 0.126", "Si 1.159 -1.043 1.824", "H 1.715 -1.320 -1.043", "O 0.176 -0.892 -1.582", "O -1.478 -0.464 -1.936", "O 1.126 1.820 -1.660", "O -0.231 2.747 0.619", "O -2.168 0.862 0.295", "H 2.484 -1.636 2.155", "H 0.234 -1.316 2.958", "H 1.343 0.430 1.720", "H -1.260 0.202 -2.610", "H 0.682 2.197 -0.867", "H 0.859 0.881 -1.652", "H -0.937 2.051 0.578", "H 0.329 2.486 1.366", "H -1.925 0.354 -0.529", "H -2.231 0.195 0.995"], "the products' complex": ["F 1.437 2.391 -0.258", "Si 0.742 0.903 0.331", "F 0.033 -0.590 0.910", "Si 2.232 0.788 2.144", "H -0.764 2.571 0.256", "O -0.775 1.630 0.485", "O -2.787 0.511 -1.168", "O -1.091 -2.885 -0.023", "O -0.968 -1.310 -2.363", "O 1.078 0.129 -1.133", "H 3.026 -0.475 2.097", "H 3.211 1.908 2.229", "H 1.490 0.765 3.438", "H -2.143 0.917 -0.549", "H -0.708 -2.078 0.384", "H -1.987 -2.945 0.342", "H -1.099 -2.005 -1.683", "H -0.209 -0.796 -2.004", "H 1.525 0.706 -1.770", "H -2.241 -0.135 -1.667"], "held point 2": ["F -3.131 0.021 -2.643", "Si -2.136 -0.153 -1.355", "F -3.194 -0.536 -0.182", "Si -1.151 1.934 -0.959", "H -1.340 -1.343 -1.690", "O 0.908 -0.608 0.816", "O -0.551 -0.590 0.771", "O 1.768 -0.819 -1.673", "O 1.653 1.730 1.790", "O 1.530 -2.853 2.030", "H -1.440 2.357 0.433", "H -1.716 2.940 -1.896", "H 0.312 1.846 -1.176", "H -0.793 -0.099 1.575", "H 1.410 -0.721 -0.737", "H 1.632 0.051 -2.076", "H 1.375 0.834 1.425", "H 2.028 1.536 2.661", "H 1.551 -3.529 1.338", "H 1.287 -1.999 1.549"], "intermediate 2": ["F -1.465 -2.274 0.569", "Si -0.377 -1.244 1.261", "F -0.275 -2.163 2.687", "Si -1.160 0.691 2.329", "H 1.020 -1.490 0.856", "O 0.373 0.879 -0.353", "O -0.558 -0.237 -0.462", "O -1.017 2.935 -1.217", "O 0.486 -1.483 -2.541", "O 2.536 0.043 -1.587", "H -2.034 0.301 3.474", "H -0.028 1.466 2.907", "H -1.952 1.592 1.453", "H -0.246 -0.758 -1.271", "H -1.634 3.144 -0.501", "H -0.493 2.143 -0.876", "H 1.372 -1.091 -2.338", "H 0.585 -2.437 -2.394", "H 3.109 -0.410 -0.950", "H 1.758 0.394 -1.045"], "saddle 2": ["F -1.418 -0.748 0.639", "Si -1.577 0.888 0.675", "F -3.098 0.836 1.409", "Si -0.488 1.988 2.445", "H -2.056 1.471 -0.596", "O 0.161 0.996 -0.338", "O 1.356 0.589 0.354", "O 0.860 -2.456 -1.993", "O 1.477 -1.928 0.293", "O 0.350 -0.039 -2.610", "H 0.522 2.975 1.987", "H 0.178 1.005 3.342", "H -1.495 2.716 3.265", "H 1.342 -0.463 0.339", "H 0.553 -1.040 -2.429", "H 1.638 -2.809 -2.448", "H 0.796 -2.307 0.865", "H 1.184 -2.229 -0.828", "H 0.219 0.571 -1.308", "H -0.505 -0.015 -3.065"], "intermediate 3": ["F 0.034 2.335 1.581", "Si 0.620 0.742 1.247", "F 1.232 -0.956 0.930", "Si 2.876 1.297 1.630", "H -0.266 0.159 2.288", "O 0.109 -1.529 -1.917", "O 0.536 -2.581 -1.025", "O 0.015 0.833 -0.327", "O -2.557 -1.547 -1.783", "O -2.694 0.910 -0.593", "H 3.135 2.745 1.878", "H 3.417 0.561 2.811", "H 3.724 0.900 0.468", "H 0.815 -2.062 -0.227", "H -1.713 1.003 -0.492", "H 0.176 0.047 -0.890", "H -2.706 -0.670 -1.344", "H -2.904 -2.206 -1.161", "H -0.891 -1.599 -1.878", "H -2.958 1.620 -1.197"], "saddle 3": ["F -3.060 1.204 -0.097", "Si -1.803 0.505 -0.877", "F -2.363 0.408 -2.412", "Si -0.095 2.105 -0.850", "H -1.789 -0.879 -0.404", "O -0.335 0.145 1.461", "O 0.584 -0.944 1.132", "O 3.015 0.106 1.289", "O -0.928 -3.090 1.410", "O 0.592 -1.163 -1.523", "H -0.152 2.881 -2.120", "H 1.264 1.542 -0.707", "H -0.366 3.042 0.271", "H -1.584 -3.018 0.701", "H 2.098 -0.297 1.218", "H 3.043 0.764 0.579", "H -0.356 -2.268 1.305", "H 0.219 0.755 1.978", "H 1.394 -0.719 -1.833", "H 0.624 -1.079 -0.521"]}, "run_times": ["search by a learned potential (OrbMol-v2) plus a model of solvation, 3 runs (12 to 20 atoms): 128 to 1,632 s each on 16 vCPUs (AMD EPYC).", "convergence of saddles, with the descents to their ends, by B3LYP-D4 in C-PCM water, in PySCF, 11 runs (20 atoms): 64 to 626 s each on 8 vCPUs (AMD EPYC).", "relaxation of the lowest candidates by B3LYP-D4 in C-PCM water, in PySCF, 5 runs (20 atoms): 234 to 332 s each on 8 vCPUs (AMD EPYC, Intel Xeon).", "vibrations by B3LYP-D4 in C-PCM water, in PySCF, 10 runs (20 atoms): 267 to 434 s each on 16 vCPUs (AMD EPYC, Intel Xeon).", "def2-TZVPD single points in PySCF, in four functionals in SMD water, and in ωB97M-V also in C-PCM and a vacuum, 17 runs (3 to 20 atoms): 18 to 524 s each on 4 vCPUs (AMD EPYC, Intel Xeon).", "search by a learned potential (OrbMol-v2) plus a model of solvation, 4 runs (3 to 9 atoms): 10 to 184 s each on 4 vCPUs (AMD EPYC).", "relaxation of the lowest candidates by B3LYP-D4 in C-PCM water, in PySCF, 6 runs (3 to 12 atoms): 17 to 139 s each on 4 vCPUs (AMD EPYC).", "vibrations by B3LYP-D4 in C-PCM water, in PySCF, 6 runs (3 to 12 atoms): 7 to 170 s each on 4 vCPUs (AMD EPYC).", "search by a learned potential (OrbMol-v2) plus a model of solvation, with no result as it stopped with an error: 42 s on 16 vCPUs (Intel Xeon)."]}